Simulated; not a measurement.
{"reaction": "Zn(acac)2(NHMe2) → Zn(acac)2 + HNMe2", "what": "Loss of NHMe2 from bis(acetylacetonato)(dimethylamine)zinc as a neutral molecule, in the gas", "ligands": {"acac": "acetylacetonato", "NHMe2": "dimethylamine"}, "about": "Each species is calculated as one uncharged molecule in vacuum, in its lowest form found, whatever its form in a real solid, liquid or vapour. Molecules are chosen to fill series, and some have never been made.", "series": ["Loss of L from Zn(acac)2L as a neutral molecule, in the gas", "Loss of NHMe2 from Zn(NHMe2)Z2 as a neutral molecule, in the gas"], "method": {"program": "The DFT code, in Gaussian basis sets, with all electrons and scalar relativity (X2C).", "structures": "Shapes, conformers and spins were searched with the learned potential OrbMol-v2. The lowest few of each spin were then relaxed in PBE0-D3(BJ), which also gave the harmonic vibrations. That used x2c-TZVPPall on C and H, and the energies' basis on other atoms.", "energies": "Single points on those structures, each with a search for lower electronic states, in x2c-TZVPPall (quadruple zeta from K on) with added diffuse functions, and with no counterpoise correction. Open shells are unrestricted, and so is a singlet where that lowers it. Each species has the spin that is lowest in ωB97M-V, which is the main method. ωB97M(2) is a double hybrid.", "CCSD(T)": "On restricted Hartree–Fock orbitals, in x2c-TZVPPall, plus MP2's change on going to x2c-QZVPPall with added diffuse functions. Hf to Hg instead have cc-pwCVTZ-PP and cc-pwCVQZ-PP, with core potentials. The valence is correlated, with any shells just under it, and the rest is frozen. It isn't extrapolated to a complete basis.", "thermal_terms": "An ideal gas at 1 bar, of rigid rotors with PBE0-D3(BJ)'s unscaled harmonic vibrations. The entropy of modes under about 100 cm⁻¹ is damped by Grimme's formula. Only one conformer counts, so entropies and free energies of floppy molecules are rough. All the methods share these terms, and the spin–orbit shift.", "charges_and_bond_orders": "Intrinsic charges and spin populations come from the DFT code's own form of intrinsic atomic orbitals, and bond orders are Wiberg–Mayer indices in similar orbitals.", "spin_orbit_coupling": "Only degenerate radicals' first-order lowering is counted, from their PBE0 orbitals, or for a free atom from the DFT code's built-in PBE atom."}, "check_against_measurements": "This reaction counts as unchecked, as the check had too few cases like it. On 25 measured binding enthalpies of neutral ligands (mostly CO on transition metals, and amines and ethers on group 13), ωB97M-V is off by a mean of 13 kJ/mol (12%), and misses the marks that were set beforehand.", "check_of_the_search": "Of 139 random reactions that were searched again, with 2.5 times the effort and other random starts, 0 of 263 species and 2 of 32 saddles came out over 4 kJ/mol lower. The largest fall in a barrier was 41 kJ/mol (13%). The reaction enthalpies moved by a mean of 0.1 kJ/mol (0.04%). That leaves out 1 whose repeat hadn't ended.", "products_less_reactants": {"enthalpy_at_298_K_kJ_per_mol": {"ωB97M-V": 53.8, "PBE0-D3(BJ)": 48.4, "r²SCAN-D4": 53.2, "ωB97M(2)": 54.0, "CCSD(T)": 61.8}, "agreement": "The 5 values agree on its sign. They span 13 kJ/mol, or 25% of ωB97M-V's.", "its_parts_kJ_per_mol": {"ωB97M-V electronic energy": 61.1, "spin–orbit shift": 0.0, "PBE0-D3(BJ) zero-point energy": -5.7, "heating to 298 K": -1.5}, "PBE0-D3(BJ)_entropy_at_298_K_J_per_mol_K": 147, "ωB97M-V_Gibbs_energy_at_1_bar_kJ_per_mol": {"298 K": 10, "500 K": -22, "700 K": -54}, "D3(BJ)_dispersion's_part_of_PBE0's_value_kJ_per_mol": 20.7}, "the_broken_bond_in_PBE0-D3(BJ)": {"ligand": "NHMe2", "distances_Å": {"Zn–N": 2.112}, "bond_order": 0.18, "relaxed_force_constant_N_per_m": 79, "ligand's_intrinsic_charge_e": 0.07, "ligand's_Bader_charge_e": 0.12, "electronic_energy_to_part_the_unrelaxed_fragments_kJ_per_mol": 119, "their_relaxation_afterwards_kJ_per_mol": {"the rest": -62, "the ligand": -1}}, "ceilings_on_the_rate": {"method": "A rough ceiling, as no path was searched: the equilibrium constant, times the rate at which the two products would rejoin if every collision of hard spheres 5 Å across did so, and at most kT/h. A barrier to rejoining, a change of spin or the need to line up makes the real rate lower, perhaps by powers of ten. It's the forward rate alone, in the high-pressure limit, so a small molecule at a reactor's pressure can be far slower, and a surface far faster. The rates aren't checked against measurements, and an error of 10 kJ/mol changes one 8-fold at 300 °C. The methods share their entropies, whose error can be tenfold too, and isn't in the spread.", "200 °C": {"log10_of_the_rate_per_s": {"ωB97M-V": 11.8, "PBE0-D3(BJ)": 12.4, "r²SCAN-D4": 11.8, "ωB97M(2)": 11.7, "CCSD(T)": 10.9}, "spread_across_methods_in_powers_of_ten": 1.5, "in_ωB97M-V": {"set_by": "the products' parting", "ΔH_kJ_per_mol": 51, "log10_of_the_prefactor_of_exp(−ΔH/RT)_per_s": 17.4}}, "300 °C": {"log10_of_the_rate_per_s": {"ωB97M-V": 12.8, "PBE0-D3(BJ)": 13.1, "r²SCAN-D4": 12.9, "ωB97M(2)": 12.8, "CCSD(T)": 12.1}, "spread_across_methods_in_powers_of_ten": 1.0, "at the cap that kT/h sets": ["PBE0-D3(BJ)"], "in_ωB97M-V": {"set_by": "the products' parting", "ΔH_kJ_per_mol": 50, "log10_of_the_prefactor_of_exp(−ΔH/RT)_per_s": 17.3}}, "400 °C": {"log10_of_the_rate_per_s": {"ωB97M-V": 13.1, "PBE0-D3(BJ)": 13.1, "r²SCAN-D4": 13.1, "ωB97M(2)": 13.1, "CCSD(T)": 12.9}, "spread_across_methods_in_powers_of_ten": 0.2, "at the cap that kT/h sets": ["ωB97M-V", "PBE0-D3(BJ)", "r²SCAN-D4", "ωB97M(2)"]}}, "species": [{"species": "Zn(acac)2(NHMe2)", "name": "bis(acetylacetonato)(dimethylamine)zinc", "formula": "C12H21NO4Zn", "spin": "singlet", "starts_relaxed": {"by the learned potential": 48, "by DFT, until clearly higher": 1}, "in_PBE0-D3(BJ)": {"bonds_to_the_centre": [{"ligand": "acac", "count": 1, "binds": "by 2 of its 2 possible donor atoms", "distances_Å": {"Zn–O": [1.97, 2.078]}, "sum_of_those_bonds'_orders": 0.35, "ligand's_intrinsic_charge_e": -0.8}, {"ligand": "acac", "count": 1, "binds": "by 2 of its 2 possible donor atoms", "distances_Å": {"Zn–O": [1.971, 2.056]}, "sum_of_those_bonds'_orders": 0.35, "ligand's_intrinsic_charge_e": -0.8}, {"ligand": "NHMe2", "count": 1, "distances_Å": {"Zn–N": 2.112}, "bond_order": 0.18, "relaxed_force_constant_N_per_m": 79, "ligand's_intrinsic_charge_e": 0.07}], "angles_degrees": {"N–Zn–O": [84, 89, 114, 123], "O–Zn–O": [90, 91, 93, 94, 123, 172]}, "centre's_charge_e": {"intrinsic": 1.52, "Bader": 1.38}, "dipole_moment_D": 2.21, "highest_filled_level_eV": -6.18, "orbital_gap_eV": 5.43, "zero_point_energy_kJ_per_mol": 841.3, "entropy_at_298_K_J_per_mol_K": 681, "strongest_harmonic_infrared_bands_[cm⁻¹,km/mol]": [[1456, 226], [1535, 310], [1572, 886], [1659, 1041], [1679, 202]], "atoms_Å": "Zn 0.000 0.000 0.000; C -1.462 3.389 -2.114; C -0.462 2.472 -1.467; O -0.922 1.355 -1.093; C 0.861 2.906 -1.336; C 1.909 2.148 -0.793; C 3.286 2.750 -0.752; O 1.801 0.982 -0.333; H -2.264 3.595 -1.403; H -1.914 2.878 -2.966; H -1.020 4.327 -2.444; H 1.097 3.896 -1.699; H 3.981 2.095 -1.281; H 3.618 2.797 0.287; H 3.325 3.747 -1.188; C -0.410 0.037 4.234; C -0.717 -0.290 2.800; O 0.143 0.110 1.963; C -1.892 -0.989 2.508; C -2.311 -1.378 1.225; C -3.609 -2.126 1.091; O -1.690 -1.160 0.154; H 0.568 -0.374 4.492; H -1.160 -0.348 4.923; H -0.340 1.121 4.343; H -2.531 -1.251 3.339; H -4.285 -1.546 0.460; H -3.426 -3.073 0.579; H -4.087 -2.319 2.050; C 1.127 -2.759 0.105; N 1.015 -1.652 -0.838; C 0.435 -2.064 -2.112; H 1.608 -2.412 1.019; H 1.699 -3.596 -0.311; H 0.126 -3.108 0.358; H 1.930 -1.243 -0.994; H 0.437 -1.222 -2.803; H -0.599 -2.366 -1.944; H 0.983 -2.900 -2.562"}}, {"species": "Zn(acac)2", "name": "bis(acetylacetonato)zinc", "formula": "C10H14O4Zn", "spin": "singlet", "starts_relaxed": {"by the learned potential": 32, "by DFT, until clearly higher": 1}, "in_PBE0-D3(BJ)": {"bonds_to_the_centre": [{"ligand": "acac", "count": 2, "binds": "by 2 of its 2 possible donor atoms", "distances_Å": {"Zn–O": [1.937, 1.938]}, "sum_of_those_bonds'_orders": 0.42, "ligand's_intrinsic_charge_e": -0.77}], "angles_degrees": {"O–Zn–O": [97, 116]}, "centre's_charge_e": {"intrinsic": 1.53, "Bader": 1.39}, "dipole_moment_D": 0.0, "highest_filled_level_eV": -6.66, "orbital_gap_eV": 5.4, "zero_point_energy_kJ_per_mol": 592.5, "entropy_at_298_K_J_per_mol_K": 556, "strongest_harmonic_infrared_bands_[cm⁻¹,km/mol]": [[1449, 467], [1474, 150], [1509, 410], [1575, 941], [1645, 1249]], "atoms_Å": "Zn 0.000 0.000 0.000; C -3.290 -1.869 1.816; C -2.188 -0.886 1.556; O -1.479 -1.131 0.536; C -2.027 0.196 2.430; C -1.056 1.200 2.333; C -1.033 2.287 3.365; O -0.166 1.290 1.436; H -2.858 -2.865 1.930; H -3.947 -1.903 0.944; H -3.874 -1.622 2.700; H -2.718 0.263 3.258; H -1.147 3.251 2.867; H -1.812 2.171 4.115; H -0.056 2.292 3.852; C 3.704 -1.571 -1.196; C 2.396 -0.840 -1.245; O 1.721 -0.873 -0.173; C 2.026 -0.195 -2.431; C 0.846 0.528 -2.646; C 0.616 1.155 -3.988; O -0.078 0.715 -1.800; H 4.316 -1.150 -0.395; H 3.518 -2.616 -0.940; H 4.250 -1.519 -2.135; H 2.716 -0.262 -3.259; H 0.484 2.231 -3.859; H 1.431 0.969 -4.685; H -0.316 0.767 -4.406"}}, {"species": "HNMe2", "name": "dimethylamine", "formula": "C2H7N", "smiles": "CNC", "spin": "singlet"}], "run_times": ["search over shapes, conformers and spins, with the learned potential OrbMol-v2, 3 runs (10 to 39 atoms): 16 to 714 s each on 4 vCPUs (AMD EPYC).", "PBE0-D3(BJ) relaxations and vibrations, in the DFT code, 2 runs (29 to 39 atoms): 352 to 717 s each on 16 vCPUs (AMD EPYC).", "single points in four functionals, with PBE0's charges and bond orders, in the DFT code, 2 runs (29 to 39 atoms): 192 to 391 s each on 16 vCPUs (AMD EPYC).", "PBE0-D3(BJ) relaxations and vibrations, in the DFT code (10 atoms): 17 s on 4 vCPUs (AMD EPYC).", "single points in four functionals, with PBE0's charges and bond orders, in the DFT code (10 atoms): 28 s on 4 vCPUs (AMD EPYC).", "CCSD(T) in a triple-zeta basis, and MP2 in a quadruple-zeta one, in the DFT code, 2 runs (29 to 39 atoms): 56 to 207 s each on one H200.", "CCSD(T) in a triple-zeta basis, and MP2 in a quadruple-zeta one, in the DFT code (10 atoms): 11 s on 8 vCPUs (AMD EPYC).", "PBE0-D3(BJ) single points of the two unrelaxed fragments, in the DFT code (29 atoms): 27 s on 16 vCPUs (AMD EPYC)."]}